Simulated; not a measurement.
{"formula": "C5H5CuIN3O2", "space_group": "P2_1/c", "property": "refractive index and optical absorption", "method": {"name": "r²SCAN+rVV10 by independent particles, moved to HSE06's gap, without excitons, local fields, phonons or spin–orbit coupling", "program": "dft", "known_error": "In our tests on 54 crystals with direct gaps over 1.2 eV, it missed the refractive index measured below the gap by 3% on average, while Abbe numbers were about a quarter too high, and absorption near the edge was often only half the measured."}, "notes": ["The onsets share the error of HSE06's gap. In our tests on 80 compounds of Cu or Ag, HSE06 missed the measured gap by 0.35 eV on average, and was usually too narrow.", "The remaining notes are on the crystal's structure and ground state.", "r²SCAN+rVV10 puts Cu's and Ag's filled d levels too high, so such a compound's gap is typically 0.6 to 1.1 eV too narrow, and can close."], "caution": "Some of these results are doubtful; see the notes after them.", "values": {"refractive_index_at_long_wavelengths": 2.04, "electronic_permittivity": 4.17, "refractive_index_at_589_nm": 2.18, "refractive_index_at_589_nm_by_polarisation": {"at 41° from a": 1.81, "at 38° from c": 2.25, "along b": 2.42}, "birefringence_at_long_wavelengths": 0.401, "birefringence_at_589_nm": 0.608, "abbe_number": null, "onset_of_direct_absorption_at_1_per_μm_eV": 1.63, "onset_above_band_gap_eV": 0.34, "onset_of_direct_absorption_at_10_per_μm_eV": 3.28, "direct_absorption_at_589_nm_per_μm": 3.6, "efficiency_of_an_ideal_solar_cell_0.5_μm_thick_by_direct_absorption_percent": 23.6}, "structure": {"cell": {"a": 3.956, "b": 7.539, "c": 27.146, "beta": 87.62}, "sites": [["Cu", "4e", 0.2417, 0.0753, 0.4731], ["C", "4e", 0.0485, 0.2437, 0.8247], ["C", "4e", 0.0358, 0.0425, 0.6189], ["C", "4e", 0.1182, 0.6162, 0.1949], ["C", "4e", 0.1681, 0.2561, 0.8731], ["C", "4e", 0.1606, 0.0366, 0.6658], ["O", "4e", 0.3434, 0.1756, 0.1586], ["O", "4e", 0.478, 0.1735, 0.7232], ["N", "4e", 0.1261, 0.0935, 0.4007], ["N", "4e", 0.3249, 0.12, 0.8932], ["N", "4e", 0.3372, 0.1865, 0.6836], ["H", "4e", 0.0694, 0.1602, 0.5963], ["H", "4e", 0.0904, 0.1222, 0.8041], ["H", "4e", 0.2185, 0.6225, 0.2313], ["H", "4e", 0.3762, 0.0084, 0.8736], ["H", "4e", 0.4106, 0.1307, 0.9278], ["I", "4e", 0.2843, 0.7352, 0.489]], "relaxed_in": "r²SCAN+rVV10", "starting_structure": "a measured one from the Crystallography Open Database"}, "ground_state": {"method": "r²SCAN+rVV10", "program": "dft", "energy_above_hull_meV_per_atom": 340, "magnetic_order": "none"}, "notes_on_the_results": {"notes": ["Every transition is moved up by 0.84 eV, which makes the least direct gap 1.29 eV, as in HSE06. That is also its band gap.", "The transition across r²SCAN+rVV10's least direct gap, at Γ, is weak: its Kane energy 2|p|²/m is 0.01 eV, as a mean over polarisations. Several states lie at each end, and the Kane energy is summed over those at one end. The first transition at that point whose mean Kane energy is 1 eV or more lies 2.34 eV higher.", "Direct absorption that is under 1 per μm, but can still matter in a thick piece, begins at the least direct gap of 1.29 eV.", "Some polarisation reaches 1 per μm at 1.31 eV, and each has done so by 1.64 eV. But they don't all reach it at once until 1.82 eV.", "Up to 8 eV, the mean ε₂, smoothed by 0.1 eV, has 6 peaks, of which the lowest in energy and the most prominent are 0.61 at 2.2 eV, 7.2 at 3.6 eV, 3.2 at 4.9 eV and 3.5 at 5.5 eV.", "Light of 589 nm lies above the direct gap, so the index there is the real part of a complex one, which we haven't tested and which can change fast with the wavelength. The mean index rises by 0.0737 from 656 to 486 nm, for an Abbe number of 15.9, which doesn't count, since the crystal absorbs at or near those wavelengths.", "Sunlight (AM1.5G) offers 36.1 mA/cm² above the band gap of 1.29 eV, of which a film 500 nm thick on a mirror, with no reflection at its front, absorbs 26.0. With only the radiative loss of a perfect absorber with that gap, a film's efficiency would be 23.6%. That is as uncertain as the absorption near the edge.", "The shift exceeds the gap that it corrects, so the strength of the absorption near the edge is uncertain. Local fields would lower the index and the absorption most for light polarised perpendicular to its chains. If p, d or f levels of I form a band edge, spin–orbit coupling mixes them, which can brighten a weak or forbidden transition, though not one that parity forbids, and can shrink the spread between polarisations.", "Spin–orbit coupling, which is left out, narrows the least direct gap by 0.09 eV, and may move the onsets by as much.", "The remaining notes are on the crystal's structure and ground state.", "Its volume ends 7% smaller than in the measured structure from which it began. The calculation leaves out thermal and zero-point expansion.", "The ground state's band edges weren't searched for again with spin–orbit coupling, so its gap with that may be too wide."]}, "run_times": {"this_property": ["HSE06 single point with band energies (68 atoms, 15 k-points, bands at 7 k-points): 48 s on 32 vCPUs (AMD EPYC).", "r²SCAN+rVV10 single point with independent-particle optics (68 atoms, 42 k-points, 358 bands, k·p interpolation between the k-points): 89 s on 16 vCPUs (AMD EPYC).", "r²SCAN+rVV10 single point with independent-particle optics (68 atoms, 42 k-points, 1 k-point for the optics, 76 empty bands): 74 s on 16 vCPUs (AMD EPYC).", "Together these used 69 vCPU-minutes."]}}